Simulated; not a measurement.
{"formula": "C6H9N2O5P", "space_group": "Cc", "property": "effective masses", "method": {"name": "r²SCAN+rVV10 without spin–orbit coupling or phonons, as the bare bands' conductivity masses, averaged over each edge's carriers at 300 K", "program": "The DFT code and BoltzTraP2 26.3.1"}, "notes": ["A carrier's mass is the harmonic mean over directions.", "The distance to the next band is the least at one k-point, among the states within 0.1 eV of the edge.", "A density-of-states mass gives the effective density of states at 300 K, and can lie under the conductivity mass where a band isn't parabolic.", "Values are capped at 50 mₑ. A heavier mass is only rough, and the interpolation's noise can make it far too light.", "Coordinates of k are in the reciprocal axes of the conventional cell.", "The remaining notes are on the crystal's structure and ground state.", "In a crystal of molecules, the gap in r²SCAN+rVV10 was typically 35 to 45% narrower than by G₀W₀ in our tests."], "caution": "Some of these results are doubtful; see the notes after them.", "structure": {"cell": {"a": 4.767, "b": 23.509, "c": 8.057, "beta": 106.55}, "sites": [["C", "4a", 0, 0.0953, 0], ["C", "4a", 0.0626, 0.179, 0.7739], ["C", "4a", 0.1705, 0.125, 0.7673], ["C", "4a", 0.2969, 0.2505, 0.408], ["C", "4a", 0.384, 0.3514, 0.5107], ["C", "4a", 0.4204, 0.3088, 0.3986], ["H", "4a", 0.0851, 0.2104, 0.6806], ["H", "4a", 0.1017, 0.4809, 0.1665], ["H", "4a", 0.1714, 0.2867, 0.8851], ["H", "4a", 0.2762, 0.1114, 0.6714], ["H", "4a", 0.2308, 0.0457, 0.8645], ["H", "4a", 0.2693, 0.3436, 0.6067], ["H", "4a", 0.3893, 0.1662, 0.3952], ["H", "4a", 0.4608, 0.4151, 0.8721], ["H", "4a", 0.4835, 0.4401, 0.5826], ["P", "4a", 0.0277, 0.4472, 0.9038], ["O", "4a", 0.0523, 0.2458, 0.4315], ["O", "4a", 0.2199, 0.4668, 0.0882], ["O", "4a", 0.2378, 0.411, 0.8285], ["O", "4a", 0.2833, 0.0916, 0.4198], ["O", "4a", 0.4195, 0.0012, 0.2895], ["N", "4a", 0.1409, 0.0855, 0.8808], ["N", "4a", 0.462, 0.2069, 0.388]], "relaxed_in": "r²SCAN+rVV10", "starting_structure": "a measured one from the Crystallography Open Database"}, "values": {"electron_mass_mₑ": 11, "electron_masses_by_direction_mₑ": {"along a": 5.5, "normal to the ab plane": 12, "along b": "over 50"}, "electron_density_of_states_mass_mₑ": 8.2, "effective_density_of_conduction_states_at_300_K_per_cm3": 5.9e+20, "conduction_bottom_at": "zone-boundary point k = (0, 1, 0)", "distance_to_the_next_conduction_band_eV": 0.0, "hole_mass_mₑ": 12, "hole_masses_by_direction_mₑ": {"at 2° from a": 4.9, "at 2° from the normal to the ab plane": 20, "along b": "over 50"}, "hole_density_of_states_mass_mₑ": 13, "effective_density_of_valence_states_at_300_K_per_cm3": 1.1e+21, "valence_top_at": "zone-boundary point k = (0.5, 0.5, −0.5)", "distance_to_the_next_valence_band_eV": 0.0}, "ground_state": {"method": "r²SCAN+rVV10", "program": "dft", "energy_above_hull_meV_per_atom": 149, "magnetic_order": "none"}, "notes_on_the_results": {"notes": ["Electrons, whose edge lies at the zone-boundary point k = (0, 1, 0): 5.46 mₑ along a, 12.3 normal to the ab plane and 450 along b, with a harmonic mean of 11.3. Their density-of-states mass, with all bands and valleys, is 8.23 mₑ. At the edge's own wavevector, the next band lies 0.14 eV higher. Among the states within 0.1 eV of the edge, that vertical distance falls to zero.", "Holes, whose edge lies at the zone-boundary point k = (0.5, 0.5, −0.5): 4.92 mₑ at 2° from a, 20.0 at 2° from the normal to the ab plane and 150 along b, with a harmonic mean of 11.6. Their density-of-states mass, with all bands and valleys, is 12.6 mₑ. At the edge's own wavevector, the next band lies 0.05 eV lower. Among the states within 0.1 eV of the edge, that vertical distance falls to zero.", "HSE06 puts the valence top near k = (0.4, 0, 0), so the holes' masses may differ from these.", "The remaining notes are on the crystal's structure and ground state.", "Its volume ends 5% smaller than in the measured structure from which it began. The calculation leaves out thermal and zero-point expansion."], "on_the_method": {"known_error": "We have no test on crystals of molecules or on bands as narrow as its electrons' and holes', whose masses depend strongly on the functional, and whose real carriers often hop as small polarons."}}, "run_times": {"this_property": ["r²SCAN+rVV10 single point with band energies, 6 runs (46 atoms, 36 k-points): from 10 s (bands at 1 k-point) to 1.7 min (bands at 320 k-points) on 16 vCPUs (Intel Xeon), summing to 5.1 min.", "BoltzTraP2, band interpolation and Boltzmann transport (46 atoms, 8 bands, 253 irreducible k-points): 7 s on 4 vCPUs (AMD EPYC).", "Together these used 82 vCPU-minutes."]}}